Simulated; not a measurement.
{"formula": "VCr3", "space_group": "Cmcm", "property": "Bader charges", "method": {"name": "r²SCAN, with Bader's analysis of the density", "program": "our DFT code", "known_error": "In our tests on over 100 crystals, our DFT code's and VASP's mean charges of an element differed by 0.01 e in the median, and by about 0.3 e at most, in perchlorates, where our DFT code's match a calculation with all the electrons."}, "notes": ["Sites are numbered by element in the order of the structure's list, and are given only where an element's atoms differ by 0.05 e or more.", "A Bader charge is not an oxidation state: in a salt it's usually smaller, and in an alloy it also counts how the atoms share the space.", "Our own script averages the atoms' charges, and gives any maximum of the density on a bond between two like atoms of a non-metal or metalloid to those atoms.", "Electrons between the atoms, as in an electride, count as an atom's unless the density has a maximum there.", "The remaining notes are on the crystal's structure and ground state.", "r²SCAN puts the magnetic metals Cr, Fe and Co too low in energy beside many of their compounds, so one that has been made can seem unstable, most of all where that element is among its competing phases.", "r²SCAN can give a metal moments that are too large, or that the real one lacks, and can choose the wrong order."], "values": {"mean_charges_e": {"V": 0.47, "Cr": -0.16}, "charges_of_unlike_sites_e": {"Cr1": -0.06, "Cr2": -0.2}, "mean_basin_volumes_Å3": {"V": 11.6, "Cr": 13.3}}, "structure": {"cell": {"a": 5.925, "b": 8.338, "c": 4.168}, "sites": [["V", "4c", 0, 0.1224, 0.25], ["Cr", "4c", 0, 0.6251, 0.25], ["Cr", "8g", 0.2491, 0.375, 0.25]], "relaxed_in": "r²SCAN", "starting_structure": "a calculated one from the Open Quantum Materials Database"}, "ground_state": {"method": "r²SCAN", "program": "our DFT code", "energy_above_hull_meV_per_atom": 27, "magnetic_order": "ferrimagnetic"}, "run_times": {"this_property": ["Our DFT code, r²SCAN single point with Bader charges (8 atoms, 864 k-points, spin-polarised): 34 s on 16 vCPUs (AMD EPYC)."]}}